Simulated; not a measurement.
{"formula": "BaAgZn", "space_group": "P6_3/mmc", "property": "Bader charges", "method": {"name": "r²SCAN, with Bader's analysis of the density", "program": "our DFT code", "known_error": "In our tests on over 100 crystals, our DFT code's and VASP's mean charges of an element differed by 0.01 e in the median, and by about 0.3 e at most, in perchlorates, where our DFT code's match a calculation with all the electrons."}, "notes": ["A Bader charge is not an oxidation state: in a salt it's usually smaller, and in an alloy it also counts how the atoms share the space.", "Our own script averages the atoms' charges, and gives any maximum of the density on a bond between two like atoms of a non-metal or metalloid to those atoms.", "Electrons between the atoms, as in an electride, count as an atom's unless the density has a maximum there."], "structure": {"cell": {"a": 4.708, "c": 9.036}, "sites": [["Ba", "2a", 0, 0, 0], ["Ag", "2c", "1/3", "2/3", 0.25], ["Zn", "2d", "1/3", "2/3", 0.75]], "relaxed_in": "r²SCAN", "starting_structure": "a calculated one from the Alexandria database"}, "values": {"mean_charges_e": {"Ba": 1.2, "Ag": -0.86, "Zn": -0.35}, "mean_basin_volumes_Å3": {"Ba": 29.6, "Ag": 31.6, "Zn": 25.6}}, "ground_state": {"method": "r²SCAN", "program": "our DFT code", "energy_above_hull_meV_per_atom": 19, "magnetic_order": "none"}, "run_times": {"this_property": ["Our DFT code, r²SCAN single point with Bader charges (6 atoms, 726 k-points): 18 s on 4 vCPUs (AMD EPYC)."]}}